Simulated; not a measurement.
{"formula": "Sr3In2O6", "space_group": "I4/mmm", "property": "infrared spectrum", "method": {"name": "r²SCAN, from the harmonic vibrations at Γ and the Born charges", "program": "dft", "known_error": "In our tests of r²SCAN on 200 measured infrared and Raman lines of 41 crystals, half of the frequencies were within 1.6% and nine in ten within 7%, soft ones worst, but no intensity was compared with a measurement."}, "notes": ["By symmetry, the optical modes are 4A1g + B1g + 5Eg, seen in Raman spectra alone; 4A2u + 5Eu, seen in infrared spectra alone; and B2u, seen in neither.", "Only a few kinds of bond are examined in naming a mode's motion, so it may also stretch others.", "The lines are at their harmonic, transverse frequencies, and a negative one is imaginary. Stability away from Γ wasn't calculated. Intensities are areas, averaged over directions and for a mole of the formula as it's written. A relative one has the largest as 100, and is null where symmetry forbids the line. Brackets give the direction of the field that is absorbed. Only the main shares of the kinetic energy are given.", "The remaining notes are on the crystal's structure and ground state.", "The gap of an oxide of Zn, Cd, In or tetravalent Sn in r²SCAN is often half the real one."], "caution": "Some of these results are doubtful; see the notes after them.", "values": {"infrared_active_lines": 9, "strongest_line_cm-1": null, "as_calculated_for_the_unstable_structure": {"strongest_line_cm-1": 612, "its_intensity_km_per_mol": 1809, "total_intensity_km_per_mol": 6748, "highest_polar_longitudinal_frequency_cm-1": 679, "lines": [{"frequency_cm-1": -50, "symmetry": "Eu (⊥ c)", "relative_intensity": 63, "raman_active": false, "kinetic_energy": "O 57%, Sr 41%"}, {"frequency_cm-1": 19, "symmetry": "Eg", "relative_intensity": null, "raman_active": true, "kinetic_energy": "Sr 80%, O 15%"}, {"frequency_cm-1": 91, "symmetry": "Eg", "relative_intensity": null, "raman_active": true, "kinetic_energy": "In 67%, O 33%"}, {"frequency_cm-1": 109, "symmetry": "Eu (⊥ c)", "relative_intensity": 5, "raman_active": false, "kinetic_energy": "Sr 65%, O 34%"}, {"frequency_cm-1": 113, "symmetry": "B2u", "relative_intensity": null, "raman_active": false, "kinetic_energy": "O 100%"}, {"frequency_cm-1": 131, "symmetry": "A1g", "relative_intensity": null, "raman_active": true, "kinetic_energy": "In 85%"}, {"frequency_cm-1": 139, "symmetry": "A2u (∥ c)", "relative_intensity": 27, "raman_active": false, "kinetic_energy": "Sr 60%, O 27%"}, {"frequency_cm-1": 158, "symmetry": "Eu (⊥ c)", "relative_intensity": 0, "raman_active": false, "kinetic_energy": "Sr 47%, In 38%"}, {"frequency_cm-1": 179, "symmetry": "A2u (∥ c)", "relative_intensity": 2, "raman_active": false, "kinetic_energy": "Sr 78%, In 19%"}, {"frequency_cm-1": 183, "symmetry": "Eg", "relative_intensity": null, "raman_active": true, "kinetic_energy": "O 71%, Sr 19%"}, {"frequency_cm-1": 187, "symmetry": "A1g", "relative_intensity": null, "raman_active": true, "kinetic_energy": "Sr 94%"}, {"frequency_cm-1": 217, "symmetry": "B1g", "relative_intensity": null, "raman_active": true, "kinetic_energy": "O 100%"}, {"frequency_cm-1": 242, "symmetry": "Eu (⊥ c)", "relative_intensity": 90, "raman_active": false, "kinetic_energy": "O 84%"}, {"frequency_cm-1": 253, "symmetry": "Eg", "relative_intensity": null, "raman_active": true, "kinetic_energy": "O 88%"}, {"frequency_cm-1": 275, "symmetry": "A2u (∥ c)", "relative_intensity": 47, "raman_active": false, "kinetic_energy": "O 60%, In 26%"}, {"frequency_cm-1": 377, "symmetry": "A1g", "relative_intensity": null, "raman_active": true, "kinetic_energy": "O 93%"}, {"frequency_cm-1": 608, "symmetry": "Eg", "relative_intensity": null, "raman_active": true, "kinetic_energy": "O 93%", "motion": "stretches In–O"}, {"frequency_cm-1": 612, "symmetry": "Eu (⊥ c)", "relative_intensity": 100, "raman_active": false, "kinetic_energy": "O 93%", "motion": "stretches In–O"}, {"frequency_cm-1": 618, "symmetry": "A1g", "relative_intensity": null, "raman_active": true, "kinetic_energy": "O 94%", "motion": "stretches In–O"}, {"frequency_cm-1": 621, "symmetry": "A2u (∥ c)", "relative_intensity": 39, "raman_active": false, "kinetic_energy": "O 94%", "motion": "stretches In–O"}]}}, "structure": {"cell": {"a": 4.12, "c": 20.378}, "sites": [["Sr", "2a", 0, 0, 0], ["Sr", "4e", 0, 0, 0.1828], ["In", "4e", 0, 0, 0.3997], ["O", "4e", 0, 0, 0.2984], ["O", "8g", 0, 0.5, 0.0806]], "relaxed_in": "r²SCAN", "starting_structure": "a calculated one from the Open Quantum Materials Database"}, "ground_state": {"method": "r²SCAN", "program": "dft", "energy_above_hull_meV_per_atom": 81, "magnetic_order": "none"}, "notes_on_the_results": {"notes": ["The second strongest line, at 242 cm⁻¹, is 90% as strong as the strongest, so a small error could make them change places. No line or strength counts as a value, since the structure is unstable.", "The Born charges, as means over directions and each element's atoms, are 2.43 for Sr, 3.02 for In and −2.22 for O. A line's dipole needn't follow from the mean Born charges, since their principal values run from 2.19 to 3.43 for In and from −2.94 to −1.80 for O.", "An imaginary frequency means that in r²SCAN the crystal would distort along that vibration. Moving the atoms along the vibration at 50i cm⁻¹ would lower the space group to Imm2 or Fmm2, or further, depending on how its components are combined."]}, "run_times": {"this_property": ["r²SCAN DFPT Γ-point phonons, permittivity and Born charges with their ground state (11 atoms, 100 k-points, further k-points of its own for the field's response): 49 s on 4 vCPUs (AMD EPYC 9R45)."]}}